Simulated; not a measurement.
{"formula": "Cs2NbCl5F", "space_group": "I4mm", "property": "Bader charges", "method": {"name": "r²SCAN+rVV10, with Bader's analysis of the density", "program": "our DFT code", "known_error": "In our tests on over 100 crystals, our DFT code's and VASP's mean charges of an element differed by 0.01 e in the median, and by about 0.3 e at most, in perchlorates, where our DFT code's match a calculation with all the electrons."}, "notes": ["A Bader charge is not an oxidation state: in a salt it's usually smaller, and in an alloy it also counts how the atoms share the space.", "Our own script averages the atoms' charges, and gives any maximum of the density on a bond between two like atoms of a non-metal or metalloid to those atoms.", "The remaining notes are on the crystal's structure and ground state.", "Without a U, the gap in r²SCAN+rVV10 of a compound with moments on an open d shell can be several times too narrow.", "r²SCAN+rVV10 can choose the wrong magnetic order, or give one to a crystal that really has none."], "structure": {"cell": {"a": 7.325, "c": 9.816}, "sites": [["Cs", "4b", 0, 0.5, 0], ["Nb", "2a", 0, 0, 0.2503], ["Cl", "2a", 0, 0, 0.0054], ["Cl", "8c", 0.2367, 0.2367, 0.2503], ["F", "2a", 0, 0, 0.4435]], "relaxed_in": "r²SCAN+rVV10", "starting_structure": "a calculated one from the Alexandria database"}, "values": {"mean_charges_e": {"Cs": 0.88, "Nb": 2.31, "Cl": -0.68, "F": -0.68}, "mean_basin_volumes_Å3": {"Cs": 36.5, "Nb": 11.7, "Cl": 31.2, "F": 18.7}}, "ground_state": {"method": "r²SCAN+rVV10", "program": "our DFT code", "energy_above_hull_meV_per_atom": 2, "magnetic_order": "antiferromagnetic"}, "run_times": {"this_property": ["Our DFT code, r²SCAN+rVV10 single point with Bader charges (18 atoms, 72 k-points, spin-polarised): 63 s on 16 vCPUs (Intel Xeon)."]}}